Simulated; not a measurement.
{"formula": "SrLa2Ag2Al7", "space_group": "R-3m", "property": "electric field gradients and quadrupole couplings", "method": {"name": "r²SCAN", "program": "dft", "known_error": "In our tests on 74 crystals, 83 quadrupole couplings of various elements lay typically 10% from the measured ones, and within 25% four times in five, though small ones can be far off."}, "notes": ["The gradients are for atoms at rest. Vzz is the tensor's principal value of largest size. A coupling is the size of eQVzz/h, for the isotope's tabulated quadrupole moment Q (Stone, IAEA, INDC(NDS)-0833, 2021). A site's number counts its element's sites in the structure's order."], "caution": "Some of these results are doubtful; see the notes after them.", "values": {"sites": {"Sr": {"Vzz_1e21_V_per_m2": 3.63, "asymmetry": 0.0, "isotope": "87Sr", "quadrupole_coupling_size_MHz": 26.8, "highest_NQR_line_MHz": 4.46}, "La": {"Vzz_1e21_V_per_m2": -0.79, "asymmetry": 0.0, "isotope": "139La", "quadrupole_coupling_size_MHz": 3.92, "highest_NQR_line_MHz": 0.84}, "Ag": {"Vzz_1e21_V_per_m2": -4.9, "asymmetry": 0.0}, "Al1": {"Vzz_1e21_V_per_m2": 1.58, "asymmetry": 0.0, "Vzz_axis": "along c", "isotope": "27Al", "quadrupole_coupling_size_MHz": 5.61, "highest_NQR_line_MHz": 1.68}, "Al2": {"Vzz_1e21_V_per_m2": 1.19, "asymmetry": 0.01, "Vzz_axis": "at 68° to its shortest bond (to Ag)", "isotope": "27Al", "quadrupole_coupling_size_MHz": 4.21, "highest_NQR_line_MHz": 1.26}}}, "structure": {"cell": {"a": 5.724, "c": 27.097}, "sites": [["Sr", "3a", 0, 0, 0], ["La", "6c", 0, 0, 0.1432], ["Ag", "6c", 0, 0, 0.3363], ["Al", "3b", 0, 0, 0.5], ["Al", "18h", 0.1627, 0.8373, 0.2519]], "relaxed_in": "r²SCAN", "starting_structure": "a calculated one from the Open Quantum Materials Database"}, "ground_state": {"method": "r²SCAN", "program": "dft", "energy_above_hull_meV_per_atom": 0, "magnetic_order": "none"}, "notes_on_the_results": {"notes": ["By Löwdin's projections, Al1's p orbital along the axis of Vzz holds 0.63 electrons, and the two across it 0.76 each on average; Al2's p orbital along the axis of Vzz holds 0.68 electrons, and the two across it 0.82 each on average. These counts move charge from anions to cations, so they compare only between sites with like neighbours, and to about 0.03 electron. In our tests an imbalance of under 0.2 electron followed the gradient poorly.", "At Sr, La and Ag, a coarser mesh of k-points may change the gradient by up to a quarter, or by 0.04 × 10²¹ V/m² where it is small."]}, "run_times": {"this_property": ["r²SCAN single point with electric field gradients (12 atoms, 864 k-points): 10 s on 16 vCPUs (AMD EPYC).", "r²SCAN single point with electric field gradients (12 atoms, 392 k-points): 19 s on 4 vCPUs (AMD EPYC).", "r²SCAN single point (12 atoms, 392 k-points): 25 s on 4 vCPUs (AMD EPYC).", "Together these used 5.6 vCPU-minutes."]}}